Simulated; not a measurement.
{"property": "capture of carriers at a defect's level", "host": "monoclinic HfO₂", "formula": "HfO2", "space_group": "P2_1/c", "defect": "Ca on a site of Hf next to a vacancy of O", "symbol": "Ca_Hf–v_O", "level": "(+1/0)", "lies_on": "site 2 of O's 2 kinds (3 Hf at a mean 2.08 Å in the crystal)", "series": ["Capture at the levels of Ca_Hf–v_O in monoclinic HfO₂", "Capture at the (+1/0) level of Ca_Hf in monoclinic HfO₂, alone and with a neighbouring defect", "Capture at the (+1/0) level of v_O in monoclinic HfO₂, alone and with a neighbouring defect"], "method": "Every value is calculated by DFT, and not measured, in our plane-wave PAW DFT code. Each is under its method's name: the screened hybrid HSE06; DD-r²SCAN, which is r²SCAN with a share of 1/ε∞ = 0.22 of unscreened exact exchange; the middle-range hybrid HISS; or plain r²SCAN, whose gap is too narrow. The cell has 144 sites, on r²SCAN's lattice, with one mean-value k-point and smooth cutoffs centred on 510 eV (HSE06 and HISS) and 540 eV (DD-r²SCAN and r²SCAN). Each charge's start came from a search of many sites, shapes and spins in r²SCAN and HSE06, on an earlier build. HSE06 relaxed those starts. To find two states that a downhill path joins, one charge's structure is then given the other charge and relaxed. Each method relaxed both states at those spins, and followed each along the line through the minima, with closed shells kept unpolarised. Lower electronic states were searched for at both minima's structures, and not at the other points. The points take a looser SCF tolerance than the default, which moved a test's energy by under 0.2 meV. Where the carrier leaves its orbital on the defect, the difference of the two curves is extended as a straight line. Levels have Kumagai and Oba's correction (Phys. Rev. B 89, 195205), and count from that method's own band edges. The ions beyond the cell are added, as a second vibration that a point charge displaces, to the relaxation energies, Huang–Rhys factors, light, barriers and cross-sections. Cross-sections follow Alkauskas, Yan and Van de Walle (Phys. Rev. B 90, 075202), on each method's anharmonic curves. All take HSE06's electron–phonon coupling with the bands within 26 meV of the edge, uncorrected for the cell's charge, and a point charge's Sommerfeld factor at HSE06's harmonic mean mass. That analysis is by our own code. There is no spin–orbit coupling, dispersion term, vibrational entropy or narrowing of the gap by vibrations.", "lab_check": {"result": "This kind missed most of the marks that were set before it was compared with measurements. Only its levels passed. The figures are HSE06's, mostly for Si, Ge and GaN, and no gate oxide or silicon nitride was checked.", "levels": "Passed in HSE06 and DD-r²SCAN, and missed in the other two. 55 of 57 were found, and missed by 0.13 eV on average (10% of the gap), and by up to 0.67. DD-r²SCAN's missed by 0.13, HISS's by 0.18 and r²SCAN's by 0.28. Differences within a host missed by 0.14 eV, which is 90% of their mean size, though those over 0.2 eV had the right sign in 93% of pairs. The only three in oxides (Ga₂O₃ and ZnO) were all about 0.4 eV too shallow (34 to 71% of their depth). HSE06's gaps of GaN and AlN are 8% too narrow, and the other hybrids' 5 to 16% too wide. Oxides' gaps may be further off.", "relaxation_energies": "Missed. 20 were too large by 0.17 eV on average (53% of the measured mean), as an offset and not a factor, and the other hybrids' were larger still. In GaN about 0.07 eV of that comes from how the measured ones are defined. Changes within a host were good to 28%, and those over 0.1 eV had the right sign in 96% of pairs. Ten phonon energies were 37% too low, largely as they leave out the ions beyond the cell.", "light": "Missed. All 16 energies were too low, by 0.45 eV on average (17%; DD-r²SCAN's missed by 12% and HISS's by 11%) and by up to 1.3 in ZnO, though changes over 0.2 eV within a host all had the right sign. Ten widths in GaN were within 11% on average, but their order was unreliable.", "cross_sections": "Missed badly. 30 of 44 got a value. The 16 that release under three times their relaxation energy were off by a median factor of 10, and by up to 10⁵. The other 14 were off by a median factor of about 6,000, and by up to 10¹⁰ or more, nearly all too low, as were all 7 at attractive centres.", "barriers": "Missed. The cross-sections' own had a value for only 11, which missed by 0.02 eV on average, or as much as their size. Of the 16 classical barriers on the curves, 8 were under 0.1 eV, and the rest were 0.12 to 2.3 eV. So a high barrier or a small cross-section here doesn't show that the real capture is slow."}, "known_error": "A random sample, of 69 levels of 25 defects, was repeated in HSE06 in a cell about twice as large, at one k-point. In gaps over 2 eV the levels moved by 0.3% of the gap on average, the relaxation energies by 1.5% of their mean and the barriers by 5% of theirs. In narrower gaps those were 1.3%, 7% and 27%, the last mostly in a few cases. Cross-sections typically moved under twofold, but at worst by over 10⁵ (in Ge). By the later, fuller set of those repeats, about one in nine distances between the minima, and one in seven Huang–Rhys factors, moved by 10% or more. Searching 26 crossings in all coordinates changed their barriers by about 20% of their mean, and lowered 5 by over 0.1 eV. In a small cell, VASP's HSE06 repeated 172 sums of the two relaxation energies to 0.3% of their mean in the wider gaps, and to 0.5% in the narrower. In one more it ended in another electronic state, and was 55% higher. A barrier that rests on an extended curve is rough. Searching 61 defects again, with three times the random moves, found a lower state at 7 of their 183 stable charges (4%).", "definitions": "Q is the mass-weighted distance along the straight line from the higher charge's minimum (x = 0) to the lower's (x = 1). A charge's relaxation energy is its energy at the other's structure above its own minimum. Its phonon energy is from the cell's curvature along Q about that minimum, and its Huang–Rhys factor counts the phonons in its relaxation. A barrier on the curves is the least classical energy at which the two states meet, with the carrier at its band's edge. Tunnelling or a crossing off the line can make a real activation energy far lower, and a repulsive centre's field adds to it. Marcus's is (released − λ)²/4λ, for the mean relaxation energy λ, where the two are within twofold. A capture is inverted if it releases more than the final charge's relaxation energy. Light's energies are vertical ones, between the level and that band's edge. They're given where they lie in the gap and both charges keep the carrier on the defect, and don't show that it glows. A width is at half height, for a Gaussian. It takes one vibration along the line for all those in the cell, and so is narrower than they would give wherever soft and stiff ones both take part. A cross-section is for direct capture by many phonons alone, into one final structure, and is the coefficient over √(3kT/m), with the density-of-states mass. It leaves out capture through excited or hydrogen-like states, other vibrations, Auger capture and light, so a real one can be far larger. The carrier is taken to be in its band, though many oxides trap holes by themselves. A host's atom between the sites, with an empty site beside it, has sometimes just swung aside by about 1 Å, with its bonds whole. A small v is a vacancy.", "notes_with_values_in_HSE06_unless_they_name_another_method": ["In this host HSE06 traps a hole with no defect, about 0.11 eV from its band's edge. So a defect binds one only by as much as its level is deeper than that.", "Some of these results are doubtful; see the notes after them."], "band_gap_eV": {"HSE06": 5.72, "DD-r²SCAN": 6.58, "HISS": 6.58, "r²SCAN": 4.59}, "level_above_valence_band_eV": {"HSE06": 0.57, "DD-r²SCAN": 1.06, "HISS": 1.11, "r²SCAN": -0.06}, "distance_between_the_minima_u½Å": {"HSE06": 3.18, "DD-r²SCAN": 3.28, "HISS": 3.31, "r²SCAN": 2.48}, "longest_move_of_an_atom_Å": {"HSE06": 0.25, "DD-r²SCAN": 0.24, "HISS": 0.23, "r²SCAN": 0.2}, "part_of_each_relaxation_energy_from_ions_beyond_the_cell_eV": 0.28, "states": [{"charge": 1, "net_spin_μB": 1, "structure_in_HSE06": "One Ca lies on a 7-fold site of Hf, with 6 O at 2.19 to 2.32 Å. A 3-fold site of O is empty, 2.10 Å from the Ca.", "relaxation_is_a_rough_one_from_an_extended_curve_in": "HSE06, DD-r²SCAN, HISS and r²SCAN", "relaxation_energy_eV": {"HSE06": 1.02, "DD-r²SCAN": 1.26, "HISS": 1.44, "r²SCAN": 0.69}, "phonon_energy_meV": {"HSE06": 28, "DD-r²SCAN": 29, "HISS": 30, "r²SCAN": 18}, "Huang_Rhys_factor": {"HSE06": 30.0, "DD-r²SCAN": 37.0, "HISS": 42.0, "r²SCAN": 26.0}}, {"charge": 0, "net_spin_μB": 0, "structure_in_HSE06": "One Ca lies on a 7-fold site of Hf, with 6 O at 2.18 to 2.33 Å. A 3-fold site of O is empty, 2.09 Å from the Ca.", "relaxation_energy_eV": {"HSE06": 1.39, "DD-r²SCAN": 1.46, "HISS": 1.53, "r²SCAN": 0.94}, "phonon_energy_meV": {"HSE06": 31, "DD-r²SCAN": 31, "HISS": 32, "r²SCAN": 30}, "Huang_Rhys_factor": {"HSE06": 39.0, "DD-r²SCAN": 41.0, "HISS": 42.0, "r²SCAN": 25.0}}], "electron_capture": {"reaction": "Ca_Hf–v_O(+1) + e⁻ → Ca_Hf–v_O(0)", "centre": "attractive", "energy_released_eV": {"HSE06": 5.15, "DD-r²SCAN": 5.52, "HISS": 5.46, "r²SCAN": 4.65}, "barrier_rests_on_an_extended_curve_in": "r²SCAN", "barrier_on_the_curves_eV": {"HSE06": "over 2.5", "DD-r²SCAN": "over 2.5", "HISS": "over 2.5"}, "Marcus's_barrier_eV": {"HSE06": "over 2.5", "DD-r²SCAN": "over 2.5", "HISS": "over 2.5", "r²SCAN": "over 2.5"}, "emitted_light_eV": {"HSE06": 3.76, "DD-r²SCAN": 4.06, "HISS": 3.93, "r²SCAN": 3.71}, "its_width_at_0_K_eV": {"HSE06": 0.57, "DD-r²SCAN": 0.57, "HISS": 0.58, "r²SCAN": 0.55}, "doubts_on_the_cross_section": "In HSE06 the capture releases over three times its relaxation energy, where one vibration gives far too little, and other routes usually take over. An attractive centre often captures much faster through its hydrogen-like states.", "direct_multiphonon_cross_section_at_300_K_cm²": {"HSE06": "under 1e-24", "DD-r²SCAN": "under 1e-24", "HISS": "under 1e-24", "r²SCAN": "under 1e-24"}, "in_HSE06": {"coupling_eV_per_u½Å": 0.0076, "coupling_taken_at": "Ca_Hf–v_O(+1)", "Sommerfeld_factor_at_300_K": 10.0}}, "hole_capture": {"reaction": "Ca_Hf–v_O(0) + h⁺ → Ca_Hf–v_O(+1)", "centre": "neutral", "energy_released_eV": {"HSE06": 0.57, "DD-r²SCAN": 1.06, "HISS": 1.11, "r²SCAN": -0.06}, "barrier_rests_on_an_extended_curve_in": "HSE06, DD-r²SCAN, HISS and r²SCAN", "barrier_on_the_curves_eV": {"HSE06": 0.07, "DD-r²SCAN": 0.01, "HISS": 0.02}, "Marcus's_barrier_eV": {"HSE06": 0.08, "DD-r²SCAN": 0.02, "HISS": 0.02, "r²SCAN": 0.24}, "absorbed_light_that_frees_the_carrier_eV": {"HSE06": 1.96, "DD-r²SCAN": 2.52, "HISS": 2.64, "r²SCAN": 0.88}, "doubts_on_the_cross_section": "A value over 1.4e-14 cm² passes what s-wave scattering allows at 300 K, so it only shows that the capture is very fast.", "direct_multiphonon_cross_section_at_300_K_cm²": {"HSE06": 7e-15, "DD-r²SCAN": 5e-14, "HISS": 3.1e-14, "r²SCAN": 1.1e-17}, "its_range_among_the_hybrids_in_decades": 0.9, "in_HSE06": {"coupling_eV_per_u½Å": 0.044, "coupling_taken_at": "Ca_Hf–v_O(+1)", "Sommerfeld_factor_at_300_K": 1.0, "coefficient_at_300_K_cm³_per_s": 4.6e-08, "cross_section_cm²": {"150 K": 5.2e-15, "450 K": 8.4e-15}, "its_activation_energy_near_300_K_eV": 0.01}}, "agreement_between_methods": {"the_level_lies": {"in the gap's lower half": "HSE06, DD-r²SCAN and HISS", "outside the gap": "r²SCAN"}, "the_lower_barrier_on_the_curves_is": {"the hole's": "HSE06, DD-r²SCAN, HISS and r²SCAN"}, "the_electron's_capture_is": {"inverted": "HSE06, DD-r²SCAN, HISS and r²SCAN"}, "the_hole's_capture_is": {"not inverted": "HSE06, DD-r²SCAN, HISS and r²SCAN"}, "range_of_λ_among_the_hybrids_as_percent_of_its_mean": 21}, "atoms_in_HSE06": {"orbital_that_takes_the_carrier": "By Löwdin's projections at x = 0.5 and one k-point, which can make like atoms differ, it has 63% on O4 (mostly p) and 9% on O11 (mostly p), and 5% on the half of the atoms that is furthest from the defect.", "bonds_and_near_distances_that_change_most_Å_from_+1_to_0": ["Hf3–O4 2.227 → 2.057", "Hf4–O4 2.125 → 1.968", "Hf4–O13 2.197 → 2.301", "Hf4–O15 2.082 → 2.185", "Hf3–O14 2.088 → 2.170", "O4–Ca1 2.254 → 2.182"], "shortest_distances_between_a_vacancy's_neighbours_Å": ["Hf–Ca 3.51 → 3.49 (3.31 in the perfect crystal)", "Hf–Hf 3.80 → 3.81 (3.41 in the perfect crystal)", "Hf–Ca 4.13 → 4.13 (3.91 in the perfect crystal)"], "columns": "atom | place at x = 0, in Å from the defect's middle | move to x = 1, in Å | moments at x = 0 and 1, in μB | Bader charges likewise", "nearest_atoms": ["Ca1 | -0.92 0.49 -0.15 | 0.06 0.07 -0.02 | 0.01 0.00 | 1.59 1.59", "O1 | 2.84 -0.90 0.92 | 0.01 -0.02 0.01 | 0.00 0.00 | -1.43 -1.44", "O2 | -1.57 -0.99 -1.63 | 0.02 0.02 0.00 | 0.00 0.00 | -1.40 -1.40", "O3 | 0.06 1.30 1.70 | -0.05 -0.08 0.12 | 0.03 0.00 | -1.35 -1.36", "O4 | 0.59 1.93 -0.98 | -0.14 0.20 0.07 | 0.77 0.00 | -0.85 -1.36", "Hf1 | 2.20 -2.17 -0.67 | 0.01 -0.01 0.00 | 0.00 0.00 | 2.73 2.73", "O5 | -1.99 -1.06 1.12 | 0.02 0.01 -0.01 | 0.00 0.00 | -1.40 -1.40", "O6 | -2.47 1.76 0.94 | 0.00 0.01 0.00 | 0.00 0.00 | -1.41 -1.41", "Hf2 | 1.68 0.29 2.20 | 0.00 -0.01 0.01 | 0.00 0.00 | 2.73 2.72", "O7 | -1.95 1.71 -1.83 | -0.05 -0.01 -0.01 | 0.00 0.00 | -1.40 -1.40", "O8 | 1.25 -1.17 -2.24 | 0.01 0.00 0.00 | 0.00 0.00 | -1.38 -1.39", "O9 | 0.35 -2.96 -0.74 | 0.01 0.00 0.00 | 0.00 0.00 | -1.38 -1.38", "O10 | 0.48 -1.30 2.69 | 0.03 -0.04 0.00 | 0.00 0.00 | -1.38 -1.38", "Hf3 | -0.41 2.78 -2.78 | 0.06 -0.05 0.07 | 0.00 0.00 | 2.77 2.77", "O11 | 0.83 1.30 -3.43 | 0.01 -0.02 -0.08 | 0.09 0.00 | -1.31 -1.36", "Hf4 | 2.20 3.25 -0.56 | -0.13 -0.06 -0.02 | 0.01 0.00 | 2.75 2.75", "O12 | 0.89 4.60 0.18 | 0.04 0.12 -0.03 | 0.02 0.00 | -1.35 -1.36", "O13 | 3.25 4.26 1.08 | -0.01 -0.02 0.01 | 0.00 0.00 | -1.41 -1.41", "O14 | -1.02 4.22 -4.16 | 0.01 -0.01 0.01 | 0.00 0.00 | -1.41 -1.41", "O15 | 3.70 4.33 -1.53 | -0.02 -0.01 -0.01 | 0.00 0.00 | -1.40 -1.41"]}, "curves_in_HSE06": {"columns": "x | Q in u½Å | the cell's energy in eV above its own minimum, of Ca_Hf–v_O(+1) | of Ca_Hf–v_O(0). Brackets mark a point that the curve leaves out, as one charge's electrons are changing their state there or before it, and a dash one that wasn't obtained.", "points": ["-1.63 | -5.18 | 2.595 | 6.864", "-1.19 | -3.79 | 1.397 | 4.934", "-0.39 | -1.24 | 0.149 | 2.095", "0.00 | 0.00 | 0.000 | 1.110", "0.25 | 0.80 | 0.059 | 0.633", "0.50 | 1.59 | 0.224 | 0.285", "0.75 | 2.39 | 0.449 | 0.072", "1.00 | 3.18 | (0.579) | 0.000", "1.35 | 4.30 | (0.725) | 0.144", "1.71 | 5.46 | (1.158) | 0.603", "2.08 | 6.64 | (1.924) | 1.400", "2.48 | 7.89 | (3.086) | 2.596"]}, "host_crystal": {"primitive_cell_Å": ["5.1136 0.0000 -0.0068", "0.0000 5.1816 0.0000", "-0.8647 0.0000 5.2237"], "supercell_matrix": [[-1, 2, -1], [1, 2, 1], [2, -1, -1]], "nearest_image_Å": 12.4, "means_over_directions_in_r²SCAN": {"optical_permittivity": 4.55, "static_permittivity": 17.6, "mean_longitudinal_optical_phonon_meV": 83}, "masses_of_one_band_and_valley_in_HSE06": {"electron": {"density_of_states": 1.6, "harmonic_mean": 1.3}, "hole": {"density_of_states": 3.1, "harmonic_mean": 2.7}}}, "notes_on_the_results": {"notes_with_values_in_HSE06_unless_they_name_another_method": ["Ca_Hf–v_O(+1) is never the lowest charge (a negative U), by at least 0.26 eV: +2 and 0 are equal at 0.83 eV from the valence band's edge.", "In r²SCAN the level lies outside the gap, so one of the two charges would give up its carrier to a band."]}, "run_times": ["HSE06 relaxation and search for lower electronic states in our DFT code, 3 runs (143 atoms): 33 to 41 s each on one H100.", "HSE06 in our DFT code: both charges' relaxations, the points of both curves, and the searches for lower electronic states (143 atoms): 246 s on one H100.", "HSE06 relaxation of the perfect supercell, and band edges in the primitive cell, in our DFT code (144 atoms): 19 s on one H200.", "HSE06 electron–phonon couplings with the band edges in our DFT code (143 atoms): 124 s on one H100.", "DD-r²SCAN in our DFT code: both charges' relaxations, the points of both curves, and the searches for lower electronic states (143 atoms): 335 s on one H100.", "DD-r²SCAN relaxation of the perfect supercell, and band edges in the primitive cell, in our DFT code (144 atoms): 17 s on one H200.", "HISS in our DFT code: both charges' relaxations, the points of both curves, and the searches for lower electronic states (143 atoms): 314 s on one H100.", "HISS relaxation of the perfect supercell, and band edges in the primitive cell, in our DFT code (144 atoms): 49 s on one H200.", "r²SCAN in our DFT code: both charges' relaxations, the points of both curves, and the searches for lower electronic states (143 atoms): 1,353 s on 32 vCPUs (AMD EPYC 9755).", "r²SCAN relaxation of the perfect supercell, and band edges in the primitive cell, in our DFT code (144 atoms): 20 s on 32 vCPUs (AMD EPYC)."]}